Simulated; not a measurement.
{"step": "HCHO* → HCO* + H*", "face": "Rh(100)", "about": "Part of a network of reactions for the thermal atomic layer deposition of Rh on itself. The slab was cut from the crystal at rev-vdW-DF2's lattice (a = 3.811 Å), and is 7.6 Å thick, with its lowest 60% of atoms held. In rev-vdW-DF2 its surface energy is 14% above that of the lowest face that was tried, (111). In rev-vdW-DF2's tests of this slab with Cl, CO and an adatom, a finer k-mesh than the energies' moved an energy of adsorption by up to 0.01 eV (0.6%), a wider cell (where the site was the same) by 0.007 eV (0.4%), and more held layers by 0.02 eV (1.1%), where the percentages are of those energies' mean size.", "method": "Plane-wave PAW DFT in our DFT code. rev-vdW-DF2 made the structures and vibrations, from starts that learned potentials proposed, and r²SCAN+rVV10, optB88-vdW and RPBE are single points on those structures. optB88-vdW is close kin to rev-vdW-DF2, so their agreement shows little, and RPBE has no dispersion, so it binds large fragments too weakly. A star marks what is adsorbed. Each fragment is alone in its cell on a clean face, where a film that grows is crowded and rough. Energies are electronic, with no zero-point energy unless they say so. The slab is Rh80, with its lowest 48 atoms held, in a cell of 1.16 nm² by 22.5 Å, with a dipole correction. Its k-mesh is 2×2 shifted for structures and 3×3 for energies, which are extrapolated from a Gaussian smearing of 0.2 eV. Each energy had a search for lower electronic states. rev-vdW-DF2's also tested for a magnet, and the other methods have spin only where it found one. Wavenumbers are with the slab held still, so by the reduced mass the stretch of a bond to one of its atoms is too low, by up to about half where that atom is much the lighter. Reactants and products are each at their lowest found, and apart, from runs that aren't among those timed here. Free molecules and solids were relaxed in rev-vdW-DF2 too, in cells and meshes of their own, and each method has one cutoff for them and the slab. Atoms count as bonded within 1.22 times the sum of their covalent radii plus 0.1 Å, and hollows of different stacking aren't told apart.", "search": "The learned potential PET-MAD began 18 scans and 40 guesses with the bonds half made, and refined the lowest, which it also tried at 24 other places. Another learned potential climbed from 32 copies of the lowest tops. DFT tried 2 of the lowest paths, and a lower one may exist. Moves between sites and conformers are taken to be faster than the step. One calculator jumped between all these structures, which is the likely cause of any warning on its trajectory's energy.", "known_errors": ["Against 15 barriers of small molecules on Ru, Rh, Ir and NiAl, derived from measurements (three are those of functionals that match molecular beams, one of them RPBE), the mean absolute error was 0.41 eV (46% of the mean size) in rev-vdW-DF2, 0.50 (55%) in r²SCAN+rVV10, 0.35 (39%) in optB88-vdW and 0.16 (18%) in RPBE. On average rev-vdW-DF2 put the 7 from the gas 0.56 eV (77%) too low, the 5 splittings on the surface 0.29 eV (31%) too low and the 3 recombinations 0.28 eV (22%) too high. In rev-vdW-DF2, 29 differences between them of over 0.2 eV (0.87 on average) were 58% off, and 86% had the right sign. So rev-vdW-DF2 missed our pass mark (0.2 eV and 25%, with differences under 50% off and 85% right in sign). RPBE met it. Trends between faces are barely tested. No measured case had a halogen, a precursor or a large ligand, or was on Mo or a silicide.", "A random 162 steps were searched again on PET-MAD alone, about three times as hard and from another seed. In rev-vdW-DF2 its top was over 0.1 eV lower (about 14% of a typical barrier) in 24, and that much higher in 11. Only 10 of the lower ones were converged saddles that lead to the products, and those were at most 0.5 eV lower.", "As a test of the program alone, VASP made r²SCAN+rVV10 single points on the same structures for 1099 steps of smaller fragments without spin. Its barriers differed from our DFT code's by a mean 0.004 eV (0.6% of their mean size), and by at most 0.03."], "outcome": "The top is a saddle that was converged on DFT's forces, with a negative curvature along its mode. DFT relaxations from its two sides gave the structures before and after it. Those could stop at 0.05 eV/Å, so either may be a shelf and no true minimum.", "top_above_the_reactants_eV": {"rev-vdW-DF2": 0.1, "r²SCAN+rVV10": 0.08, "optB88-vdW": 0.13, "RPBE": 0.11, "range": "0.05 eV, 48% of their mean size (0.05 eV without RPBE)"}, "top_above_the_free_molecule_eV": {"rev-vdW-DF2": -1.41, "r²SCAN+rVV10": -1.77, "optB88-vdW": -1.31, "RPBE": -0.53, "range": "1.24 eV, 99% of their mean size (0.46 eV without RPBE)", "signs": "agree"}, "reaction_energy_eV": {"rev-vdW-DF2": -0.58, "r²SCAN+rVV10": -0.64, "optB88-vdW": -0.56, "RPBE": -0.56, "range": "0.08 eV, 14% of their mean size (0.08 eV without RPBE)", "signs": "agree"}, "rates": {"about": "By transition-state theory, at kT/h over the highest in free energy of the top and the two sides, with no tunnelling, diffusion or count of equivalent paths. Where two fragments meet, a constant is per site, and is to be multiplied by both coverages. The adsorbate's atoms vibrate harmonically on a rigid slab, with imaginary modes and those under 50 cm⁻¹ raised to that, which understates the entropy of what is loosely bound.", "°C": [200, 300, 400], "forward": {"rev-vdW-DF2_zero_point_change_to_the_top_eV": -0.09, "rev-vdW-DF2_prefactor_over_the_top_at_300_°C_per_s": "8.1e+12", "log10_rate_constant_per_s": {"rev-vdW-DF2": [12.7, 12.8, 12.8], "r²SCAN+rVV10": [12.9, 12.9, 13.0], "optB88-vdW": [12.4, 12.5, 12.6], "RPBE": [12.6, 12.7, 12.8], "range": [0.5, 0.4, 0.4], "range_without_RPBE": [0.5, 0.4, 0.4]}}, "backward": {"rev-vdW-DF2_zero_point_change_to_the_top_eV": 0.01, "rev-vdW-DF2_prefactor_over_the_top_at_300_°C_per_s": "6.1e+12", "log10_rate_constant_per_s": {"rev-vdW-DF2": [5.4, 6.7, 7.6], "r²SCAN+rVV10": [4.9, 6.3, 7.3], "optB88-vdW": [5.3, 6.6, 7.5], "RPBE": [5.5, 6.8, 7.7], "range": [0.6, 0.5, 0.4], "range_without_RPBE": [0.5, 0.4, 0.3]}}, "from_the_gas": {"about": "Of an ideal gas that is trapped at every collision, and then either leaves or takes this step, on 15 sites a nm².", "collisions_per_site_and_s_at_10_Pa": [15000.0, 13000.0, 12000.0], "log10_chance_per_collision": {"rev-vdW-DF2": [0.0, 0.0, 0.0], "r²SCAN+rVV10": [0.0, 0.0, 0.0], "optB88-vdW": [0.0, 0.0, 0.0], "RPBE": [0.0, -0.1, -0.3], "range": [0.0, 0.1, 0.3], "range_without_RPBE": [0.0, 0.0, 0.0]}}}, "in_rev-vdW-DF2": {"apart": {"HCHO*": "C to 2 Rh; H to 1 Rh; O to 2 Rh", "HCO*": "C to 2 Rh; O to 2 Rh", "H*": "H to 2 Rh"}, "along_the_path": {"before": {"eV_against_the_top_on_the_structures_mesh": -0.1, "parting_C1–H2_Å": 1.18, "bonded": "C to 2 Rh; H to 1 Rh; O to 2 Rh"}, "top": {"eV_against_the_top_on_the_structures_mesh": 0.0, "parting_C1–H2_Å": 1.5, "bonded": "C to 2 Rh; H to 1 Rh; O to 2 Rh"}, "after": {"eV_against_the_top_on_the_structures_mesh": -0.68, "parting_C1–H2_Å": 2.88, "bonded": "C to 2 Rh; H to 2 Rh; O to 2 Rh"}}, "at_the_top": {"bonds_to_the_slab_Å": {"C1–Rh(s)": [2.06, 2.13], "H2–Rh(s)": [1.63], "O4–Rh(s)": [2.12, 2.14]}, "own_bonds_Å": {"C1–H3": 1.11, "C1–O4": 1.36}, "bader_charge_e": -0.51, "bader_charges_e": {"C1": 0.36, "H2": 0.0, "H3": 0.08, "O4": -0.96}, "work_function_eV": {"clean": 5.37, "with_it": 5.2}, "d_band_centre_of_the_bonded_atoms_when_clean_eV": -1.69, "largest_move_of_a_slab_atom_Å": 0.14, "wavenumbers_cm-1": "720i 251 278 345 358 509 621 878 1019 1182 1844 2887", "structure_Å": "C1 0.00 0.00 1.51; H2 -1.37 -0.55 1.75; H3 0.36 -0.42 2.47; O4 -0.06 1.36 1.55; Rh(s) 1.28 -0.74 0.07; Rh(s) -1.42 -0.78 0.13; Rh(s) 1.35 1.96 0.06; Rh(s) -1.43 1.97 0.05"}}, "notes": ["No barrier was sought between the gas and its adsorbed state."], "run_times": ["a search for a fragment's poses with the learned potential PET-MAD (84 atoms): 175 s on 16 vCPUs (AMD EPYC).", "a search for a step's saddles with the learned potential PET-MAD (84 atoms): 781 s on 16 vCPUs (AMD EPYC).", "rev-vdW-DF2 search for a saddle and its ends in our DFT code, with the learned potential PET-MAD choosing the steps (84 atoms): 685 s on 16 vCPUs (Intel Xeon).", "rev-vdW-DF2 relaxation of a slab in our DFT code (80 atoms): 67 s on 16 vCPUs (Intel Xeon).", "rev-vdW-DF2 single point on a slab in our DFT code, with a search for lower electronic states, 3 runs (80 to 84 atoms): 26 to 907 s each on 16 vCPUs (AMD EPYC, Intel Xeon).", "r²SCAN+rVV10 single point on a slab in our DFT code, with a search for lower electronic states, 2 runs (80 to 84 atoms): 147 to 309 s each on 16 vCPUs (AMD EPYC, Intel Xeon).", "optB88-vdW single point on a slab in our DFT code, with a search for lower electronic states, 2 runs (80 to 84 atoms): 61 to 98 s each on 16 vCPUs (AMD EPYC, Intel Xeon).", "RPBE single point on a slab in our DFT code, with a search for lower electronic states, 2 runs (80 to 84 atoms): 41 to 61 s each on 16 vCPUs (AMD EPYC, Intel Xeon).", "searches for saddles and their ends with a learned potential, and not DFT (84 atoms): 18 s on one shared H100.", "rev-vdW-DF2 force constants of an adsorbate by finite differences in our DFT code (84 atoms): 599 s on 16 vCPUs (Intel Xeon)."]}